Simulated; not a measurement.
{"formula": "CsRbNa2I4", "space_group": "P2/m", "property": "electric field gradients and quadrupole couplings", "method": {"name": "r²SCAN+rVV10", "program": "dft", "known_error": "In our tests on 74 crystals, 83 quadrupole couplings of various elements lay typically 10% from the measured ones, and within 25% four times in five, though small ones can be far off."}, "notes": ["The gradients are for atoms at rest. Vzz is the tensor's principal value of largest size. A coupling is the size of eQVzz/h, for the isotope's tabulated quadrupole moment Q (Stone, IAEA, INDC(NDS)-0833, 2021). A site's number counts its element's sites in the structure's order.", "Spin–orbit coupling is left out, which can move the gradients at and beside I. In our tests it moved some heavy elements' by next to nothing, and Bi's in Bi₂Se₃ by over half.", "The remaining notes are on the crystal's structure and ground state.", "The gap of a halide in r²SCAN+rVV10 is typically 25 to 35% too narrow, by our tests.", "With spin–orbit coupling a gap in r²SCAN+rVV10 is usually too narrow, so it needn't be nearer the real one than the gap without."], "values": {"sites": {"Cs": {"Vzz_1e21_V_per_m2": -5.37, "asymmetry": 0.26, "isotope": "133Cs", "quadrupole_coupling_size_MHz": 0.445, "highest_NQR_line_MHz": 0.095}, "Rb": {"Vzz_1e21_V_per_m2": -2.63, "asymmetry": 0.19, "isotope": "87Rb", "quadrupole_coupling_size_MHz": 8.5, "highest_NQR_line_MHz": 4.28}, "Na1": {"Vzz_1e21_V_per_m2": 0.179, "asymmetry": 0.38, "isotope": "23Na", "quadrupole_coupling_size_MHz": 0.45, "highest_NQR_line_MHz": 0.23}, "Na2": {"Vzz_1e21_V_per_m2": 0.17, "asymmetry": 0.39, "isotope": "23Na", "quadrupole_coupling_size_MHz": 0.428, "highest_NQR_line_MHz": 0.219}, "I1": {"Vzz_1e21_V_per_m2": -2.29, "asymmetry": 0.38, "Vzz_axis": "towards a neighbouring Na", "isotope": "127I", "quadrupole_coupling_size_MHz": 38.1, "highest_NQR_line_MHz": 11.1}, "I2": {"Vzz_1e21_V_per_m2": 2.32, "asymmetry": 0.76, "Vzz_axis": "towards a neighbouring Na", "isotope": "127I", "quadrupole_coupling_size_MHz": 38.6, "highest_NQR_line_MHz": 10.6}}}, "structure": {"cell": {"a": 8.372, "b": 4.818, "c": 8.73, "beta": 108.54}, "sites": [["Cs", "1a", 0, 0, 0], ["Rb", "1e", 0.5, 0.5, 0], ["Na", "1f", 0, 0.5, 0.5], ["Na", "1g", 0.5, 0, 0.5], ["I", "2m", 0.2433, 0, 0.7107], ["I", "2n", 0.2713, 0.5, 0.2946]], "relaxed_in": "r²SCAN+rVV10", "starting_structure": "a calculated one from the Alexandria database"}, "ground_state": {"method": "r²SCAN+rVV10", "program": "dft", "energy_above_hull_meV_per_atom": 39, "magnetic_order": "none"}, "notes_on_the_results": {"notes": ["By Löwdin's projections, I1's p orbital along the axis of Vzz holds 1.86 electrons, and the two across it 1.90 each on average; I2's p orbital along the axis of Vzz holds 1.88 electrons, and the two across it 1.85 each on average. These counts move charge from anions to cations, so they compare only between sites with like neighbours, and to about 0.03 electron. In our tests an imbalance of under 0.2 electron followed the gradient poorly."]}, "run_times": {"this_property": ["r²SCAN+rVV10 single point with electric field gradients (8 atoms, 120 k-points): 30 s on 4 vCPUs (Intel Xeon).", "r²SCAN+rVV10 single point (8 atoms, 120 k-points): 39 s on 4 vCPUs (Intel Xeon).", "Together these used 4.6 vCPU-minutes."]}}